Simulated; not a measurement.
{"series": "On bare bixbyite In₂O₃(111), one In atom takes 1 of an anionic ligand", "what_changes": "the ligand", "about": "These values are gathered from the members' own records, and the series may have further members that aren't given here. A pair of members is compared in the methods that have both. The methods disagree on it if two put it in opposite orders, each by more than any stated margin, and it's otherwise too close to tell if one is within that margin. Signs are counted likewise. A percentage is null where the mean size is within the margin. Agreement between methods doesn't show that they're right.", "quantities": [{"quantity": "the energy to take up the last ligand from its acid, in eV", "methods_and_checks": ["A model of a step in thermal atomic layer etching. Materials and reagents are varied systematically, so this pair needn't be a known or workable etch. Each value is the energy of its equation's right side less the left, so a large positive one is a very unfavourable step. What isn't in square brackets is a gas. Each gas is the one written molecule, though some would condense or form dimers, as those of Al and Ga do strongly. Plane-wave PAW DFT, with no zero-point terms. Learned potentials proposed the structures, r²SCAN+rVV10 converged them, and any other method is a single point on those. RPBE has no dispersion term, so can put a state that dispersion binds, as it does a large adsorbed molecule, far too high. This sort missed our check against whether acetylacetone etches oxide powders continuously, a little or not at all, which tests only an order. Over 9 cases, the energy of an atom's whole removal from one flat face in r²SCAN+rVV10 put 7 of 20 like pairs (35%) in the measured order, where the mark was 75% and chance gives 50%. So these energies alone don't tell which oxides an acid etches. No other acid was tested. Split afterwards, 4 of 6 pairs of one valence were right, but only 3 of the other 14. The likely reason is that these energies lack the entropy of the gas that is used up, and so favour a metal that takes more ligands. With two or more ligands on the atom, one search alone can miss a far lower form. "], "members": [{"member": "CF₃COO", "note": "[surface] + CF₃COOH → [In with 1 CF₃COO, 1 H]. By a learned potential, the surface with 1 CF₃COO on its In atom and 1 H on its O atoms is metastable by about 0.4 eV.", "r²SCAN+rVV10": -2.49, "HSE06-D3(BJ)": -2.4, "rev-vdW-DF2": -2.0, "RPBE": -1.19, "ωB97M-V": -2.54}, {"member": "CH₃COO", "note": "[surface] + CH₃COOH → [In with 1 CH₃COO, 1 H]. By a learned potential, the surface with 1 CH₃COO on its In atom and 1 H on its O atoms is metastable by about 0.4 eV.", "r²SCAN+rVV10": -2.26, "HSE06-D3(BJ)": -2.17, "rev-vdW-DF2": -1.79, "RPBE": -1.01, "ωB97M-V": -2.3}, {"member": "HCOO", "note": "[surface] + HCOOH → [In with 1 HCOO, 1 H]. By a learned potential, the surface with 1 HCOO on its In atom and 1 H on its O atoms is metastable by about 0.5 eV.", "r²SCAN+rVV10": -2.29, "HSE06-D3(BJ)": -2.19, "rev-vdW-DF2": -1.83, "RPBE": -1.09, "ωB97M-V": -2.33}, {"member": "Me₂amd", "note": "[surface] + H(Me₂amd) → [In with 1 Me₂amd, 1 H]. Me₂amd is N,N'-dimethylacetamidinate. By a learned potential, the surface with 1 Me₂amd on its In atom and 1 H on its O atoms is metastable by about 0.2 eV.", "r²SCAN+rVV10": -1.92, "HSE06-D3(BJ)": -1.89, "rev-vdW-DF2": -1.49, "RPBE": -0.19}, {"member": "OCH₃", "note": "[surface] + CH₃OH → [In with 1 OCH₃, 1 H]. With 1 OCH₃, 1 of the surface's own O has changed site. That state's energy includes this, on which the methods can differ much. By a learned potential, the surface with 1 OCH₃ on its In atom and 1 H on its O atoms is metastable by about 0.2 eV.", "r²SCAN+rVV10": -1.6, "HSE06-D3(BJ)": -1.45, "rev-vdW-DF2": -1.37, "RPBE": -0.77, "ωB97M-V": -1.62}, {"member": "OiPr", "note": "[surface] + iPrOH → [In with 1 OiPr, 1 H]. With 1 OiPr, 1 of the surface's own O has changed site. That state's energy includes this, on which the methods can differ much. OiPr is isopropoxide. By a learned potential, the surface with 1 OiPr on its In atom and 1 H on its O atoms is metastable by about 0.3 eV.", "r²SCAN+rVV10": -1.78, "HSE06-D3(BJ)": -1.65, "rev-vdW-DF2": -1.48, "RPBE": -0.49, "ωB97M-V": -1.83}, {"member": "SCH₃", "note": "[surface] + CH₃SH → [In with 1 SCH₃, 1 H]. With 1 SCH₃, 1 of the surface's own O has changed site. That state's energy includes this, on which the methods can differ much. By DFT, the surface with 1 SCH₃ on its In atom and 1 H on its O atoms is metastable by about 0.7 eV.", "r²SCAN+rVV10": -1.73, "HSE06-D3(BJ)": -1.84, "rev-vdW-DF2": -1.49, "RPBE": -0.81, "ωB97M-V": -1.73}, {"member": "acac", "note": "[surface] + Hacac → [In with 1 acac, 1 H]. With 1 acac, a ligand is mainly bonded to a neighbouring In atom. acac is acetylacetonate. By DFT, the surface with 1 acac on its In atom and 1 H on its O atoms is metastable by about 0.5 eV.", "r²SCAN+rVV10": -2.26, "HSE06-D3(BJ)": -2.15, "rev-vdW-DF2": -1.73, "RPBE": -0.54, "ωB97M-V": -2.38}, {"member": "dmae", "note": "[surface] + Hdmae → [In with 1 dmae, 1 H]. dmae is 2-dimethylaminoethoxide.", "r²SCAN+rVV10": -2.48, "HSE06-D3(BJ)": -2.34, "rev-vdW-DF2": -2.05, "RPBE": -0.73, "ωB97M-V": -2.56}, {"member": "hfac", "note": "[surface] + Hhfac → [In with 1 hfac, 1 H]. hfac is hexafluoroacetylacetonate. By DFT, the surface with 1 hfac on its In atom and 1 H on its O atoms is metastable by about 0.4 eV.", "r²SCAN+rVV10": -2.7, "HSE06-D3(BJ)": -2.41, "rev-vdW-DF2": -1.92, "RPBE": -0.27, "ωB97M-V": -2.8}, {"member": "tfac", "note": "[surface] + Htfac → [In with 1 tfac, 1 H]. tfac is trifluoroacetylacetonate. By a learned potential, the surface with 1 tfac on its In atom and 1 H on its O atoms is metastable by about 0.6 eV.", "r²SCAN+rVV10": -2.37, "HSE06-D3(BJ)": -2.21, "rev-vdW-DF2": -1.68, "RPBE": -0.15, "ωB97M-V": -2.53}], "agreement": {"margin": 0.03, "all methods but RPBE": {"on_each_member's_sign": {"agree": 11, "disagree": 0}, "on_each_pair's_order": {"agree": 41, "disagree": 9, "too_close_to_tell": 5}}, "all methods": {"on_each_member's_sign": {"agree": 11, "disagree": 0}, "on_each_pair's_order": {"agree": 23, "disagree": 29, "too_close_to_tell": 3}}, "HSE06-D3(BJ) against r²SCAN+rVV10": {"on_each_member's_sign": {"agree": 11, "disagree": 0}, "on_each_pair's_order": {"agree": 48, "disagree": 1, "too_close_to_tell": 6}, "mean_difference": 0.107, "mean_absolute_difference_as_percent_of_the_mean_size": 5.9, "mean_absolute_difference_in_changes_between_members_as_percent_of_their_mean_size": 24.5}, "rev-vdW-DF2 against r²SCAN+rVV10": {"on_each_member's_sign": {"agree": 11, "disagree": 0}, "on_each_pair's_order": {"agree": 43, "disagree": 5, "too_close_to_tell": 7}, "mean_difference": 0.459, "mean_absolute_difference_as_percent_of_the_mean_size": 21.1, "mean_absolute_difference_in_changes_between_members_as_percent_of_their_mean_size": 46.7}, "ωB97M-V against r²SCAN+rVV10": {"on_each_member's_sign": {"agree": 10, "disagree": 0}, "on_each_pair's_order": {"agree": 39, "disagree": 0, "too_close_to_tell": 6}, "mean_difference": -0.066, "mean_absolute_difference_as_percent_of_the_mean_size": 3.0, "mean_absolute_difference_in_changes_between_members_as_percent_of_their_mean_size": 13.4}, "RPBE against r²SCAN+rVV10": {"on_each_member's_sign": {"agree": 11, "disagree": 0}, "on_each_pair's_order": {"agree": 25, "disagree": 26, "too_close_to_tell": 4}, "mean_difference": 1.51, "mean_absolute_difference_as_percent_of_the_mean_size": 69.7, "mean_absolute_difference_in_changes_between_members_as_percent_of_their_mean_size": 140.4}}}]}